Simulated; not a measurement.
{"material": "amorphous Zn₆₃Al₂₂W₁₀Mg₅ oxide", "nominal_atomic_percent": {"Al": 9.52, "Mg": 2.16, "O": 56.71, "W": 4.33, "Zn": 27.27}, "how_its_cells_were_made": "The learned potential PET-MAD-S 1.6 cooled 6 melts of about 99 atoms (starting temperature 2900 to 3300 K) at 65 to 72 K/ps, with its pressure corrected to DFT's, to 45% of their starting temperature, and then to 300 K in a few ps. VASP, in r²SCAN+rVV10 without spin, then relaxed each glass's atoms and volume at 0 K. Springs kept the hot anions from pairing. So fast a quench leaves more disorder than a real glass has, and the composition may really crystallise or unmix.", "cell": "Number 6 of 6. One cell's values scatter about the glass's.", "atoms_in_the_cell": {"Al": 8, "Mg": 2, "O": 56, "W": 5, "Zn": 27}, "structure": {"method": "A learned potential's quench, last relaxed in r²SCAN+rVV10 by our DFT code.", "cubic_cell_side_angstrom": 10.999, "positions_angstrom": {"Al": [[8.26, 10.72, 7.22], [2.65, 4.32, 7.01], [4.97, 1.7, 10.84], [5.01, 2.96, 5.39], [3.57, 6.34, 2.93], [2.46, 2.94, 10.07], [5.4, 10.98, 5.81], [7.56, 3.44, 0.55]], "Mg": [[4.65, 5.05, 0.37], [8.35, 7.38, 3.74]], "O": [[9.26, 6.88, 7.89], [2.05, 6.09, 3.83], [2.24, 2.69, 3.1], [4.11, 3.23, 10.71], [5.07, 7.13, 0.89], [1.65, 9.81, 5.3], [3.68, 6.03, 9.89], [5.58, 2.42, 3.79], [2.22, 0.09, 7.83], [8.49, 3.01, 1.94], [6.55, 9.85, 0.14], [3.67, 5.77, 7.24], [2.71, 3.15, 8.32], [2.36, 6.35, 1.34], [4.75, 1.5, 6.32], [4.83, 9.75, 6.95], [7.18, 0.06, 5.85], [5.89, 6.9, 7.51], [9.95, 10.46, 6.89], [2.74, 9.7, 0.17], [10.74, 1.91, 8.66], [4.31, 4.8, 2.33], [8.72, 3.43, 10.13], [10.77, 6.3, 1.05], [1.05, 4.73, 6.38], [8.07, 1.13, 8.32], [6.54, 4.77, 0.84], [7.35, 0.31, 2.76], [0.7, 5.95, 8.82], [6.7, 1.92, 0.1], [9.34, 0.63, 10.86], [3.43, 3.75, 5.52], [0.96, 8.32, 2.56], [4.97, 6.47, 4.15], [10.18, 6.75, 3.76], [1.3, 3.91, 10.92], [7.38, 9.42, 8.05], [2.07, 1.32, 10.58], [2.84, 8.19, 8.2], [4.35, 1.16, 1.45], [7.05, 8.42, 4.79], [7.39, 8.01, 2.07], [4.7, 0.67, 9.42], [8.88, 2.93, 4.71], [3.71, 8.21, 2.8], [9.55, 4.71, 6.62], [9.6, 9.36, 4.05], [5.24, 8.24, 9.57], [0.77, 1.87, 5.74], [0.22, 4.46, 3.02], [7.66, 7.19, 10.41], [7.81, 5.45, 3.8], [6.12, 4.11, 6.07], [4.81, 10.34, 4.27], [0.32, 7.42, 6.31], [1.47, 10.97, 2.77]], "W": [[0.54, 6.54, 2.65], [10.74, 6.06, 7.3], [4.17, 7.08, 8.56], [9.22, 1.81, 9.52], [6.57, 8.05, 0.49]], "Zn": [[1.48, 1.21, 4.18], [4.07, 2.9, 2.49], [5.15, 5.75, 5.89], [7.64, 2.13, 3.48], [7.9, 4.44, 5.58], [5.34, 8.4, 3.85], [3.08, 8.07, 0.86], [10.79, 9.17, 5.67], [2.5, 9.33, 3.68], [2.5, 0.36, 1.19], [2.84, 9.57, 6.76], [5.39, 0.5, 2.89], [1.17, 3.45, 1.69], [6.34, 8.53, 6.52], [7.9, 10.18, 4.24], [2.5, 10.63, 9.62], [0.49, 0.64, 7.19], [3.65, 1.48, 7.89], [9.3, 4.28, 3.15], [1.13, 5.81, 10.7], [1.8, 4.21, 4.42], [5.71, 10.1, 9.0], [10.92, 9.91, 2.92], [7.65, 0.35, 0.87], [7.63, 7.48, 8.53], [10.45, 3.18, 5.83], [6.23, 5.18, 2.78]]}}, "density": {"method": "The volume that VASP's r²SCAN+rVV10 gave after the learned potential's quench.", "known_error": "It was 4% from the measured density (root mean square) in 45 oxide glasses and dense films.", "g_per_cm3": 4.8}, "thermal_conductivity": {"method": "Calculated by the harmonic theory of Allen and Feldman, in r²SCAN+rVV10 without spin, by our plane-wave PAW DFT code. That relaxed the cell's atoms again at its volume, to 0.003 eV/Å, and found its force constants by perturbation theory, at 500 eV and Γ. They were interpolated to 4×4×4 wavevectors, with the long-ranged forces of the Born charges. A mode's diffusivity sums its couplings to the others by the heat flux, and we gave that sum's delta function a Gaussian's standard deviation of 1.1 meV, which is four spacings of the lower half of the modes. The modes have Bose–Einstein statistics, and the structure is frozen at every temperature. Anharmonicity, the long free paths of sound waves, any electrons' heat and a film's interfaces are left out.", "known_error": "It usually reads low, and it failed its check on films. For about 55 bulk oxide glasses at room temperature, it gave a median 0.8 of the measured value, and 0.65 to 1.1 for eight in ten. About a quarter of those were measured as diffusivities, which we multiplied by our own heat capacities. For 19 oxide and nitride films the median was 0.8 too, but that range was 0.5 to 1.6, and it predicted the changes between one laboratory's films no better than assuming none. In–Zn and In–Ga–Zn oxides read 0.45 to 0.75, and no oxide of Hf or Zr could be checked. Other temperatures are nearly unchecked, and the cold values can be much lower still, as Si₃N₄'s was at 100 K.", "at_300_k_w_per_m_k": 0.583, "along_x_y_and_z_at_300_k_w_per_m_k": [0.535, 0.586, 0.629], "by_temperature_w_per_m_k": {"100 K": 0.347, "150 K": 0.443, "200 K": 0.507, "250 K": 0.551, "300 K": 0.583, "400 K": 0.624, "500 K": 0.647, "600 K": 0.661}}, "dielectric_response": {"method": "Perturbation theory in r²SCAN+rVV10 by our DFT code, on a shifted 2×2×2 mesh, with the ions' part from the harmonic modes at Γ. One soft mode can dominate that part in a cell.", "known_error": "These weren't themselves checked against measurements. In 356 oxide cells both constants were a median 2% above those of a method in VASP, whose static constant erred by about 25% against measured oxides. That one was 1.6 to 1.8 times too high for five of nine films with much La or Zr, and only 0.4 to 0.6 of the four highest measured constants, those of Nb₂O₅, SrTa₂O₆, LaLuO₃ and a bismuth borate.", "electronic_dielectric_constant": 3.35, "static_dielectric_constant": 9.68, "mean_born_charges_e": {"Al": 2.72, "Mg": 2.22, "O": -1.87, "W": 4.76, "Zn": 2.03}}, "run_times": ["r²SCAN+rVV10 relaxation, perturbation theory with a field and Allen–Feldman sums in our DFT code (98 atoms): 484 s on 16 vCPUs (AMD EPYC)."]}